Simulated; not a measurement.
{"material": "rutile TiO₂ with 1 Ga for Ti and 1 interstitial Li in 8 formula units, in the lowest arrangement found, stress-free", "wanted": "its energy against competing phases", "series": ["rutile TiO₂ with 1 M for Ti and 1 interstitial Li in 8 formula units, in the lowest arrangement found, stress-free: M changes", "rutile TiO₂ with 1 Ga for Ti in 8 formula units, made neutral, in the lowest arrangement found, stress-free: what makes it neutral changes", "rutile TiO₂ with n times 1 Ga for Ti and 1 interstitial Li, in the lowest arrangement found, stress-free: the share changes"], "method": "Plane-wave PAW DFT in VASP 6.6.1 (a patched build, r10), at 0 K and without spin, in a neutral periodic cell, Ti₇GaLiO₁₆. It has a cutoff of 600 eV, mostly the GW potentials, a correction for Pulay stress, and 16 k-points, moved a quarter of a step off Γ. The learned potential PET-MAD relaxed all 3 distinct arrangements of the added and missing atoms. It then searched for distortions from 40 shaken starts, and PBEsol relaxed its lowest 3 minima and went on from the lowest. As the cell repeats, its added Ga and Li atoms form endless rows of sites under 4.7 Å apart. Each functional relaxed the atoms and the lattice itself, and went on downhill wherever a vibration at Γ was unstable, alone or with a strain, whose stiffness was taken from the learned potential. So only distortions with this cell's period were tried. Each other phase has its own search and relaxations, in a cell and on a k-mesh of its own. HSE06's energies are for the r²SCAN+rVV10 structures, as PBEsol's on a fine k-mesh plus the hybrid's change from it on a coarse one.", "definitions": "A formula unit is that of the undoped host, TiO₂, with its share of any added or missing atoms. Energies have no zero-point or thermal part, and no surfaces. A cell's framework is the bonds of the cations on Ti's sites, up to 1.3 times each one's mean length. The cell counts as its phase while it keeps most of the ideal framework's bonds, gains few others, and keeps roughly its shape, so it may be tilted, distorted, or rebuilt around a dopant. Coordinations are Hoppe's effective ones.", "known_errors": ["Against measurements, where the first method is judged by marks that were set beforehand.", "The enthalpy from undoped rutile to anatase, brookite and α-PbO₂-type TiO₂, in r²SCAN+rVV10, PBEsol, the LDA and HSE06: 3 changes are off by 169%, 287%, 240% and 305% of their mean size (mark 50%); the sign is right in 0, 0, 0 and 0 of 3 (mark 100%). That misses.", "Every method here puts undoped anatase, brookite and α-PbO₂-type TiO₂ below rutile, though all three are measured to lie above it.", "In four cases, finer k-meshes moved these energies by up to 1.5 meV per formula unit (6% of that difference), and HSE06's by up to 4 meV (1% of that one).", "A doped cell is one arrangement, and not an average over them. So the arrangement, and the cell's shape, can decide the sign of a change, and of a trend with the share.", "The learned potential slightly favours polar forms. Of the first 135 cells that were searched again from another seed, two ended lower, by 1 and 4 meV per formula unit. "], "the anatase phase's energy over the rutile one's, in meV per formula unit": {"r²SCAN+rVV10": -33.9, "PBEsol": -83.4, "LDA": -56.8, "HSE06": -117.4, "methods_agree_on_the_sign": "yes"}, "changes": {"from": "rutile TiO₂, stress-free", "the anatase phase's energy over the rutile one's, in meV per formula unit": {"r²SCAN+rVV10": -29.6, "PBEsol": -20.6, "LDA": -22.2, "HSE06": -26.1, "methods_agree_on_the_sign": "yes"}}, "each_phase_in_r²SCAN+rVV10": {"rutile": {"space_group": "P-1", "a_b_c_A": [4.555, 4.688, 2.94], "volume_per_formula_unit_A3": 31.39, "mean_bond_A_and_coordination": {"Ti": [1.948, 5.7], "Ga": [1.99, 5.9], "Li": [1.938, 5.2]}, "framework's_bonds": {"ideal": 48, "lost": 0, "new": 0}, "largest_shift_from_an_ideal_site_A": 0.26, "HSE06_gap_eV": 3.69}, "anatase": {"space_group": "P222", "a_b_c_A": [3.801, 3.801, 9.477], "volume_per_formula_unit_A3": 34.23, "mean_bond_A_and_coordination": {"Ti": [1.95, 6.0], "Ga": [1.968, 6.0], "Li": [1.888, 4.0]}, "framework's_bonds": {"ideal": 48, "lost": 0, "new": 0}, "largest_shift_from_an_ideal_site_A": 0.06, "HSE06_gap_eV": 3.57}}, "run_times": ["a search with the learned potential PET-MAD, 2 runs (25 atoms): 123 to 179 s each on 16 vCPUs (Intel Xeon).", "PBEsol relaxation in VASP, 8 runs (25 atoms): 111 to 816 s each on 16 vCPUs (AMD EPYC, Intel Xeon).", "PBEsol forces on displaced atoms in VASP, 9 runs (25 atoms): 619 to 1,321 s each on 16 vCPUs (AMD EPYC, Intel Xeon).", "r²SCAN+rVV10 relaxation in VASP, 3 runs (25 atoms): 783 to 2,033 s each on 16 vCPUs (AMD EPYC, Intel Xeon).", "PBEsol permittivity and Born charges by perturbation theory in VASP, 3 runs (25 atoms): 631 to 1,095 s each on 16 vCPUs (AMD EPYC).", "r²SCAN+rVV10 forces on displaced atoms in VASP, 8 runs (25 atoms): 408 to 1,554 s each on 16 vCPUs (AMD EPYC, Intel Xeon).", "r²SCAN+rVV10 forces on a crystal that slides across the grid in VASP, 2 runs (25 atoms): 579 to 729 s each on 16 vCPUs (AMD EPYC, Intel Xeon).", "r²SCAN+rVV10 relaxation under constant forces in VASP, 2 runs (25 atoms): 1,292 to 1,342 s each on 16 vCPUs (AMD EPYC).", "r²SCAN+rVV10 levels on a fine mesh in VASP (25 atoms): 551 s on 16 vCPUs (Intel Xeon).", "PBEsol relaxation under constant forces in VASP (25 atoms): 688 s on 16 vCPUs (AMD EPYC).", "PBEsol levels on a fine mesh in VASP, 3 runs (25 atoms): 274 to 367 s each on 16 vCPUs (AMD EPYC).", "LDA relaxation in VASP, 2 runs (25 atoms): 168 to 365 s each on 16 vCPUs (AMD EPYC).", "LDA forces on displaced atoms in VASP, 5 runs (25 atoms): 162 to 673 s each on 16 vCPUs (AMD EPYC).", "LDA permittivity and Born charges by perturbation theory in VASP (25 atoms): 839 s on 16 vCPUs (AMD EPYC).", "LDA relaxation under constant forces in VASP (25 atoms): 543 s on 16 vCPUs (AMD EPYC).", "LDA levels on a fine mesh in VASP (25 atoms): 228 s on 16 vCPUs (AMD EPYC).", "HSE06 single point in VASP, 2 runs (25 atoms): 779 to 905 s each on 32 vCPUs (AMD EPYC, Intel Xeon).", "dielectric-dependent hybrid single point in VASP (25 atoms): 681 s on 32 vCPUs (AMD EPYC)."]}